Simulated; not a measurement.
{"material": "amorphous Mg₀.₇Be₀.₃O₁ on 4H-SiC", "family": "amorphous insulators on GaN and silicon carbide", "design": {"channel": "4H-SiC", "host": "Mg", "guest": "Be", "share": 0.3, "nitrogen": 0}, "what": "one periodic stack of amorphous Mg₀.₇Be₀.₃O₁ and 4H-SiC(0001), with two interfaces", "formula": "Be19Mg45C120H24O76Si120", "method": "Quenched from the melt with the learned potential PET-MAD, and partly relaxed in r²SCAN with the channel's inner planes held. The barriers use this stack's line-up, HSE06 edges for the channel, and dielectric-dependent PBE0 edges for the vibrating glass. The channel is two mirrored halves, whose backs are capped with hydrogen and face each other across a gap.", "check_against_measurements": {"summary": "Barriers for holes were compared with 18 photoemission values from three groups, mostly of simple oxides on GaN. A change of insulator within one group's values was 0.63 eV off, against 1.03 eV for predicting no change, but among the metal oxides alone it was hardly better than predicting no change. Barriers for electrons failed the same check (1.6 eV off, no better than no change), and oxynitrides, the interface's own dipole and the other properties are unchecked.", "properties": {"barrier for holes": {"bar": "missed, with an error in a change of 0.63 eV, where 0.5 was allowed and predicting no change gives 1.03", "least_change_taken_as_resolved": "0.65 eV"}}, "failed": {"barrier for electrons": "an error in a change of 1.63 eV, against a bar of 0.50 and 1.60 for predicting no change"}}, "known_limit": "Against 12 measured cases on GaN and SiC, ten of this method's conduction edges were within about 0.8 eV, as often high as low. MgO's was about 3 eV too low, and that of an oxide of Al and Ti 1.5 eV too high. So a change in the barrier for electrons between insulators was no better than predicting none.", "caveats": ["By our own rule, a cell is partly crystallised if its cations' strongest Bragg peak is over half a perfect crystal's. Glassy ones have 0.15 to 0.4 of it, and some lie between.", "The hybrid's gaps of these glasses can miss those of real films by about 2 eV either way. Silica's is 9.9 eV against a measured 8.9 (Afanas'ev and Stesmans, 2000), and MgO's barriers on GaN are 2.3 eV for holes and 0.1 for electrons, against a measured 1.2 and 2.8 (Supardan and colleagues, 2019)."], "why_null": "On GaN, this method put the conduction edge about 3 eV too low for MgO, and 1.5 eV too high for an oxide of Al and Ti, so it gives no barrier for electrons for insulators like those.", "quench_ps": 14.1, "partly_crystallised": false, "strongest_bragg_peak_of_the_cations": 0.352, "barriers_ev": {"electrons": null, "holes": 2.57}, "r2scan_gap_at_one_k_point_ev": 2.678, "largest_force_left_ev_angstrom": 0.112, "structure_from_learned_potential": {"lattice_angstrom": [[9.228, 5.328, 0.0], [-9.228, 5.328, 0.0], [0.0, 0.0, 45.126]], "sites_fractional": [["Si", 0.0017, 0.5033, 0.6082], ["Si", 0.1649, 0.8349, 0.607], ["Si", 0.0005, 0.0056, 0.6053], ["Si", 0.1694, 0.3367, 0.6063], ["Si", 0.3306, 0.6692, 0.6084], ["Si", 0.3348, 0.1713, 0.607], ["Si", 0.5023, 0.5041, 0.6062], ["Si", 0.6667, 0.8329, 0.6059], ["Si", 0.5011, 0.0004, 0.6089], ["Si", 0.6688, 0.3367, 0.6078], ["Si", 0.8283, 0.6653, 0.6064], ["Si", 0.84, 0.1699, 0.608], ["C", 0.1655, 0.6692, 0.5934], ["C", 0.3347, 0.0023, 0.5943], ["C", 0.1696, 0.1707, 0.5922], ["C", 0.3345, 0.5038, 0.5937], ["C", 0.4991, 0.8347, 0.594], ["C", 0.5026, 0.3359, 0.5935], ["C", 0.6668, 0.668, 0.5918], ["C", 0.8322, 0.002, 0.5928], ["C", 0.6691, 0.1686, 0.5954], ["C", 0.8342, 0.5014, 0.5937], ["C", 0.9972, 0.8342, 0.5938], ["C", 0.0024, 0.3372, 0.5934], ["Si", 0.1664, 0.6669, 0.5516], ["Si", 0.3338, 0.0002, 0.5518], ["Si", 0.1674, 0.1676, 0.5509], ["Si", 0.3333, 0.5008, 0.5515], ["Si", 0.4994, 0.8336, 0.5518], ["Si", 0.5005, 0.3336, 0.5514], ["Si", 0.6667, 0.6668, 0.5507], ["Si", 0.8329, 0.0006, 0.5511], ["Si", 0.667, 0.1669, 0.5522], ["Si", 0.8335, 0.5, 0.5515], ["Si", 0.9993, 0.8331, 0.5514], ["Si", 0.0003, 0.3341, 0.5515], ["C", 0.1667, 0.5, 0.5377], ["C", 0.3333, 0.8333, 0.5377], ["C", 0.1667, 1.0, 0.5377], ["C", 0.3333, 0.3333, 0.5377], ["C", 0.5, 0.6667, 0.5377], ["C", 0.5, 0.1667, 0.5377], ["C", 0.6667, 0.5, 0.5377], ["C", 0.8333, 0.8333, 0.5377], ["C", 0.6667, 1.0, 0.5377], ["C", 0.8333, 0.3333, 0.5377], ["C", 0.0, 0.6667, 0.5377], ["C", 0.0, 0.1667, 0.5377], ["Si", 0.1667, 0.5, 0.4957], ["Si", 0.3333, 0.8333, 0.4957], ["Si", 0.1667, 1.0, 0.4957], ["Si", 0.3333, 0.3333, 0.4957], ["Si", 0.5, 0.6667, 0.4957], ["Si", 0.5, 0.1667, 0.4957], ["Si", 0.6667, 0.5, 0.4957], ["Si", 0.8333, 0.8333, 0.4957], ["Si", 0.6667, 1.0, 0.4957], ["Si", 0.8333, 0.3333, 0.4957], ["Si", 0.0, 0.6667, 0.4957], ["Si", 0.0, 0.1667, 0.4957], ["C", 0.1667, 0.6667, 0.4817], ["C", 0.3333, 0.0, 0.4817], ["C", 0.1667, 0.1667, 0.4817], ["C", 0.3333, 0.5, 0.4817], ["C", 0.5, 0.8333, 0.4817], ["C", 0.5, 0.3333, 0.4817], ["C", 0.6667, 0.6667, 0.4817], ["C", 0.8333, 0.0, 0.4817], ["C", 0.6667, 0.1667, 0.4817], ["C", 0.8333, 0.5, 0.4817], ["C", 0.0, 0.8333, 0.4817], ["C", 0.0, 0.3333, 0.4817], ["Si", 0.1667, 0.6667, 0.4399], ["Si", 0.3333, 0.0, 0.4399], ["Si", 0.1667, 0.1667, 0.4399], ["Si", 0.3333, 0.5, 0.4399], ["Si", 0.5, 0.8333, 0.4399], ["Si", 0.5, 0.3333, 0.4399], ["Si", 0.6667, 0.6667, 0.4399], ["Si", 0.8333, 0.0, 0.4399], ["Si", 0.6667, 0.1667, 0.4399], ["Si", 0.8333, 0.5, 0.4399], ["Si", 0.0, 0.8333, 0.4399], ["Si", 0.0, 0.3333, 0.4399], ["C", 1.0, 0.5, 0.4261], ["C", 0.1667, 0.8333, 0.4261], ["C", 0.0, 0.0, 0.4261], ["C", 0.1667, 0.3333, 0.4261], ["C", 0.3333, 0.6667, 0.4261], ["C", 0.3333, 0.1667, 0.4261], ["C", 0.5, 0.5, 0.4261], ["C", 0.6667, 0.8333, 0.4261], ["C", 0.5, 1.0, 0.4261], ["C", 0.6667, 0.3333, 0.4261], ["C", 0.8333, 0.6667, 0.4261], ["C", 0.8333, 0.1667, 0.4261], ["Si", 1.0, 0.5, 0.3841], ["Si", 0.1667, 0.8333, 0.3841], ["Si", 0.0, 0.0, 0.3841], ["Si", 0.1667, 0.3333, 0.3841], ["Si", 0.3333, 0.6667, 0.3841], ["Si", 0.3333, 0.1667, 0.3841], ["Si", 0.5, 0.5, 0.3841], ["Si", 0.6667, 0.8333, 0.3841], ["Si", 0.5, 1.0, 0.3841], ["Si", 0.6667, 0.3333, 0.3841], ["Si", 0.8333, 0.6667, 0.3841], ["Si", 0.8333, 0.1667, 0.3841], ["C", 0.1667, 0.6667, 0.3701], ["C", 0.3333, 0.0, 0.3701], ["C", 0.1667, 0.1667, 0.3701], ["C", 0.3333, 0.5, 0.3701], ["C", 0.5, 0.8333, 0.3701], ["C", 0.5, 0.3333, 0.3701], ["C", 0.6667, 0.6667, 0.3701], ["C", 0.8333, 0.0, 0.3701], ["C", 0.6667, 0.1667, 0.3701], ["C", 0.8333, 0.5, 0.3701], ["C", 0.0, 0.8333, 0.3701], ["C", 0.0, 0.3333, 0.3701], ["H", 0.1667, 0.6667, 0.3464], ["H", 0.3333, 0.0, 0.3464], ["H", 0.1667, 0.1667, 0.3464], ["H", 0.3333, 0.5, 0.3464], ["H", 0.5, 0.8333, 0.3464], ["H", 0.5, 0.3333, 0.3464], ["H", 0.6667, 0.6667, 0.3464], ["H", 0.8333, 0.0, 0.3464], ["H", 0.6667, 0.1667, 0.3464], ["H", 0.8333, 0.5, 0.3464], ["H", 0.0, 0.8333, 0.3464], ["H", 0.0, 0.3333, 0.3464], ["Si", 0.9988, 0.5018, 0.0016], ["Si", 0.1682, 0.8361, 0.999], ["Si", 1.0, 0.003, 0.0017], ["Si", 0.1615, 0.3329, 0.9998], ["Si", 0.3306, 0.6704, 0.9991], ["Si", 0.3322, 0.1697, 0.9983], ["Si", 0.4939, 0.5022, 0.0004], ["Si", 0.6641, 0.8345, 0.9991], ["Si", 0.5043, 0.0045, 0.9982], ["Si", 0.6689, 0.3369, 0.9987], ["Si", 0.8315, 0.6667, 0.0005], ["Si", 0.8336, 0.1698, 0.0002], ["C", 0.1661, 0.6703, 0.0139], ["C", 0.3348, 0.0029, 0.0124], ["C", 0.1666, 0.1693, 0.0142], ["C", 0.3281, 0.5017, 0.0135], ["C", 0.4989, 0.8351, 0.0132], ["C", 0.5001, 0.3358, 0.0127], ["C", 0.6649, 0.6682, 0.0135], ["C", 0.8313, 0.0013, 0.0138], ["C", 0.6678, 0.1703, 0.0131], ["C", 0.8321, 0.5019, 0.0144], ["C", 0.0003, 0.8346, 0.0133], ["C", 0.998, 0.3342, 0.0145], ["Si", 0.1671, 0.6678, 0.0558], ["Si", 0.3337, 0.0005, 0.055], ["Si", 0.1671, 0.1674, 0.0559], ["Si", 0.3322, 0.5004, 0.0556], ["Si", 0.4997, 0.8335, 0.0554], ["Si", 0.5, 0.3335, 0.0552], ["Si", 0.6662, 0.6669, 0.0557], ["Si", 0.8326, 0.0002, 0.0559], ["Si", 0.6667, 0.1673, 0.0555], ["Si", 0.8327, 0.5001, 0.056], ["Si", 0.0004, 0.8334, 0.0558], ["Si", 0.9997, 0.3332, 0.0561], ["C", 0.1667, 0.5, 0.0696], ["C", 0.3333, 0.8333, 0.0696], ["C", 0.1667, 1.0, 0.0696], ["C", 0.3333, 0.3333, 0.0696], ["C", 0.5, 0.6667, 0.0696], ["C", 0.5, 0.1667, 0.0696], ["C", 0.6667, 0.5, 0.0696], ["C", 0.8333, 0.8333, 0.0696], ["C", 0.6667, 1.0, 0.0696], ["C", 0.8333, 0.3333, 0.0696], ["C", 0.0, 0.6667, 0.0696], ["C", 0.0, 0.1667, 0.0696], ["Si", 0.1667, 0.5, 0.1116], ["Si", 0.3333, 0.8333, 0.1116], ["Si", 0.1667, 1.0, 0.1116], ["Si", 0.3333, 0.3333, 0.1116], ["Si", 0.5, 0.6667, 0.1116], ["Si", 0.5, 0.1667, 0.1116], ["Si", 0.6667, 0.5, 0.1116], ["Si", 0.8333, 0.8333, 0.1116], ["Si", 0.6667, 1.0, 0.1116], ["Si", 0.8333, 0.3333, 0.1116], ["Si", 0.0, 0.6667, 0.1116], ["Si", 0.0, 0.1667, 0.1116], ["C", 0.1667, 0.6667, 0.1256], ["C", 0.3333, 0.0, 0.1256], ["C", 0.1667, 0.1667, 0.1256], ["C", 0.3333, 0.5, 0.1256], ["C", 0.5, 0.8333, 0.1256], ["C", 0.5, 0.3333, 0.1256], ["C", 0.6667, 0.6667, 0.1256], ["C", 0.8333, 0.0, 0.1256], ["C", 0.6667, 0.1667, 0.1256], ["C", 0.8333, 0.5, 0.1256], ["C", 0.0, 0.8333, 0.1256], ["C", 0.0, 0.3333, 0.1256], ["Si", 0.1667, 0.6667, 0.1674], ["Si", 0.3333, 0.0, 0.1674], ["Si", 0.1667, 0.1667, 0.1674], ["Si", 0.3333, 0.5, 0.1674], ["Si", 0.5, 0.8333, 0.1674], ["Si", 0.5, 0.3333, 0.1674], ["Si", 0.6667, 0.6667, 0.1674], ["Si", 0.8333, 0.0, 0.1674], ["Si", 0.6667, 0.1667, 0.1674], ["Si", 0.8333, 0.5, 0.1674], ["Si", 0.0, 0.8333, 0.1674], ["Si", 0.0, 0.3333, 0.1674], ["C", 1.0, 0.5, 0.1812], ["C", 0.1667, 0.8333, 0.1812], ["C", 0.0, 0.0, 0.1812], ["C", 0.1667, 0.3333, 0.1812], ["C", 0.3333, 0.6667, 0.1812], ["C", 0.3333, 0.1667, 0.1812], ["C", 0.5, 0.5, 0.1812], ["C", 0.6667, 0.8333, 0.1812], ["C", 0.5, 1.0, 0.1812], ["C", 0.6667, 0.3333, 0.1812], ["C", 0.8333, 0.6667, 0.1812], ["C", 0.8333, 0.1667, 0.1812], ["Si", 1.0, 0.5, 0.2232], ["Si", 0.1667, 0.8333, 0.2232], ["Si", 0.0, 0.0, 0.2232], ["Si", 0.1667, 0.3333, 0.2232], ["Si", 0.3333, 0.6667, 0.2232], ["Si", 0.3333, 0.1667, 0.2232], ["Si", 0.5, 0.5, 0.2232], ["Si", 0.6667, 0.8333, 0.2232], ["Si", 0.5, 1.0, 0.2232], ["Si", 0.6667, 0.3333, 0.2232], ["Si", 0.8333, 0.6667, 0.2232], ["Si", 0.8333, 0.1667, 0.2232], ["C", 0.1667, 0.6667, 0.2372], ["C", 0.3333, 0.0, 0.2372], ["C", 0.1667, 0.1667, 0.2372], ["C", 0.3333, 0.5, 0.2372], ["C", 0.5, 0.8333, 0.2372], ["C", 0.5, 0.3333, 0.2372], ["C", 0.6667, 0.6667, 0.2372], ["C", 0.8333, 0.0, 0.2372], ["C", 0.6667, 0.1667, 0.2372], ["C", 0.8333, 0.5, 0.2372], ["C", 0.0, 0.8333, 0.2372], ["C", 0.0, 0.3333, 0.2372], ["H", 0.1667, 0.6667, 0.2609], ["H", 0.3333, 0.0, 0.2609], ["H", 0.1667, 0.1667, 0.2609], ["H", 0.3333, 0.5, 0.2609], ["H", 0.5, 0.8333, 0.2609], ["H", 0.5, 0.3333, 0.2609], ["H", 0.6667, 0.6667, 0.2609], ["H", 0.8333, 0.0, 0.2609], ["H", 0.6667, 0.1667, 0.2609], ["H", 0.8333, 0.5, 0.2609], ["H", 0.0, 0.8333, 0.2609], ["H", 0.0, 0.3333, 0.2609], ["Mg", 0.9968, 0.5237, 0.7192], ["O", 0.6808, 0.1776, 0.6966], ["Mg", 0.3133, 0.3364, 0.9383], ["O", 0.6274, 0.5621, 0.7483], ["O", 0.9572, 0.777, 0.749], ["Mg", 0.4876, 0.6697, 0.9358], ["O", 0.0312, 0.3122, 0.8049], ["O", 0.5067, 0.3828, 0.9104], ["Mg", 0.301, 0.7529, 0.7937], ["O", 0.7786, 0.8286, 0.8507], ["Mg", 0.7827, 0.6618, 0.8284], ["Mg", 0.1675, 0.1651, 0.7644], ["O", 0.3418, 0.4993, 0.6968], ["Mg", 0.5203, 0.0622, 0.8821], ["Mg", 0.8991, 0.9892, 0.8244], ["Mg", 0.8249, 0.3293, 0.9359], ["Mg", 0.3559, 0.8722, 0.9383], ["O", 0.8666, 0.4568, 0.7527], ["O", 0.4876, 0.7453, 0.7966], ["O", 0.1805, 0.4104, 0.8568], ["O", 0.8661, 0.1753, 0.6443], ["O", 0.7208, 0.5401, 0.8696], ["Mg", 0.4455, 0.4348, 0.7282], ["Mg", 0.3174, 0.7545, 0.7298], ["O", 0.4065, 0.9021, 0.7612], ["Be", 0.6471, 0.6689, 0.6568], ["O", 0.3648, 0.6494, 0.8666], ["Mg", 0.7236, 0.4842, 0.7754], ["O", 0.6706, 0.6612, 0.9143], ["O", 0.8656, 0.0231, 0.9206], ["Mg", 0.1214, 0.8842, 0.7213], ["O", 0.1496, 0.6092, 0.8248], ["Be", 0.475, 0.6565, 0.6941], ["O", 0.9987, 0.5039, 0.6447], ["O", 0.6266, 0.6666, 0.6905], ["Mg", 0.153, 0.4977, 0.9413], ["Mg", 0.9043, 0.5254, 0.8752], ["O", 0.7892, 0.9928, 0.7], ["O", 0.3018, 0.4949, 0.9158], ["O", 0.6763, 0.3449, 0.6456], ["Be", 0.3226, 0.1204, 0.8374], ["O", 0.7535, 0.0175, 0.8038], ["O", 0.9952, 0.0064, 0.9649], ["O", 0.7823, 0.7683, 0.7928], ["O", 0.4591, 0.191, 0.857], ["O", 0.3236, 0.9883, 0.9048], ["O", 0.3367, 0.1809, 0.6435], ["O", 0.032, 0.0029, 0.7908], ["O", 0.4925, 0.8396, 0.9127], ["O", 0.3143, 0.6689, 0.6442], ["Mg", 0.1805, 0.4995, 0.6697], ["Be", 0.0539, 0.2926, 0.8392], ["Mg", 0.9955, 0.6999, 0.6701], ["O", 0.0486, 0.2407, 0.7461], ["Mg", 0.6714, 0.0028, 0.9329], ["Be", 0.6115, 0.5216, 0.8946], ["O", 0.8971, 0.5791, 0.8074], ["O", 0.9797, 0.8728, 0.6913], ["Be", 0.0616, 0.7031, 0.8261], ["O", 0.8291, 0.6628, 0.9635], ["Mg", 0.9469, 0.4319, 0.8157], ["Mg", 0.1616, 0.008, 0.9386], ["Mg", 0.3189, 0.8361, 0.6702], ["O", 0.3193, 0.1717, 0.9625], ["O", 0.8037, 0.6465, 0.6435], ["Mg", 0.3941, 0.0709, 0.7684], ["Mg", 0.6393, 0.4922, 0.9451], ["Be", 0.4593, 0.8019, 0.8795], ["O", 0.5607, 0.2693, 0.7659], ["Mg", 0.8883, 0.1615, 0.776], ["Mg", 0.3589, 0.3598, 0.6678], ["O", 0.4834, 0.5051, 0.964], ["Be", 0.7389, 0.088, 0.7152], ["Mg", 0.0107, 0.111, 0.8903], ["Mg", 0.8318, 0.7532, 0.8838], ["Mg", 0.699, 0.2726, 0.7377], ["O", 0.8424, 0.1693, 0.9628], ["O", 0.6644, 0.8333, 0.9626], ["Be", 0.2866, 0.5019, 0.8833], ["O", 0.1618, 0.0229, 0.8465], ["O", 0.9758, 0.5081, 0.9127], ["Mg", 0.6187, 0.8578, 0.8311], ["Be", 0.7483, 0.4979, 0.6619], ["O", 0.4387, 0.2869, 0.6999], ["Be", 0.9386, 0.1041, 0.9495], ["O", 0.0621, 0.1554, 0.6891], ["O", 0.1475, 0.3267, 0.9633], ["O", 0.8322, 0.5282, 0.691], ["O", 0.0119, 0.0317, 0.6408], ["O", 0.8183, 0.3443, 0.8504], ["Mg", 0.9943, 0.6666, 0.9405], ["Be", 0.817, 0.2185, 0.8701], ["Mg", 0.1422, 0.8907, 0.8796], ["O", 0.1683, 0.836, 0.9616], ["Mg", 0.6302, 0.9305, 0.6714], ["O", 0.1668, 0.3307, 0.6434], ["Mg", 0.1589, 0.0126, 0.6642], ["O", 0.7234, 0.1788, 0.9], ["O", 0.9942, 0.8325, 0.9132], ["Be", 0.0455, 0.2594, 0.7121], ["O", 0.1759, 0.6098, 0.759], ["O", 0.5032, 0.9974, 0.6458], ["O", 0.6659, 0.8153, 0.6419], ["O", 0.6008, 0.4782, 0.8118], ["O", 0.5154, 0.5153, 0.6423], ["O", 0.9985, 0.502, 0.9656], ["Mg", 0.4442, 0.3258, 0.7904], ["Be", 0.0213, 0.1751, 0.6556], ["Mg", 0.6364, 0.3649, 0.8444], ["O", 0.3159, 0.1266, 0.8028], ["O", 0.7288, 0.108, 0.7483], ["O", 0.519, 0.0074, 0.9623], ["Mg", 0.1689, 0.4256, 0.7698], ["O", 0.0168, 0.3764, 0.6977], ["O", 0.684, 0.3494, 0.9622], ["Be", 0.9219, 0.8477, 0.7761], ["O", 0.3278, 0.3808, 0.7671], ["Be", 0.3386, 0.1345, 0.712], ["O", 0.1574, 0.8385, 0.6435], ["Mg", 0.7788, 0.6755, 0.7182], ["Mg", 0.5995, 0.9398, 0.7738], ["Be", 0.2364, 0.5695, 0.8453], ["Mg", 0.8474, 0.3212, 0.6705], ["Mg", 0.0196, 0.6583, 0.7716], ["O", 0.9303, 0.1664, 0.8575], ["Mg", 0.5089, 0.1689, 0.6719], ["O", 0.1887, 0.1667, 0.9098], ["Mg", 0.37, 0.1944, 0.8954], ["Mg", 0.8282, 0.8301, 0.9402], ["O", 0.4553, 0.7935, 0.6966], ["O", 0.1465, 0.7161, 0.702], ["O", 0.1492, 0.8283, 0.8018], ["Mg", 0.5783, 0.6344, 0.784], ["Be", 0.1517, 0.978, 0.8095], ["O", 0.3233, 0.6744, 0.9623], ["O", 0.5201, 0.9228, 0.8565], ["O", 0.2517, 0.0757, 0.7406], ["O", 0.3129, 0.0097, 0.6908], ["Be", 0.9302, 0.9908, 0.6937], ["O", 0.0052, 0.7194, 0.8572]]}, "structure_after_r2scan": {"lattice_angstrom": [[9.228, 5.328, 0.0], [-9.228, 5.328, 0.0], [0.0, 0.0, 45.126]], "sites_fractional": [["Si", 0.0021, 0.501, 0.6082], ["Si", 0.1661, 0.8326, 0.607], ["Si", 0.0007, 0.0022, 0.6056], ["Si", 0.1694, 0.3337, 0.6066], ["Si", 0.3311, 0.6664, 0.6084], ["Si", 0.3353, 0.1687, 0.6071], ["Si", 0.5025, 0.5015, 0.6064], ["Si", 0.667, 0.8298, 0.6063], ["Si", 0.5017, 0.9978, 0.6086], ["Si", 0.669, 0.334, 0.6078], ["Si", 0.8291, 0.6629, 0.6064], ["Si", 0.8402, 0.1663, 0.608], ["C", 0.1662, 0.6669, 0.5933], ["C", 0.3353, 0.0003, 0.5942], ["C", 0.1694, 0.168, 0.5923], ["C", 0.3346, 0.5011, 0.5938], ["C", 0.4999, 0.8322, 0.594], ["C", 0.5028, 0.3337, 0.5936], ["C", 0.6672, 0.6656, 0.592], ["C", 0.8325, 0.9989, 0.5929], ["C", 0.6697, 0.1665, 0.5953], ["C", 0.8344, 0.499, 0.5936], ["C", 0.998, 0.8318, 0.5939], ["C", 0.0026, 0.3347, 0.5936], ["Si", 0.1664, 0.6665, 0.5517], ["Si", 0.3338, 0.9999, 0.5519], ["Si", 0.1675, 0.1672, 0.5511], ["Si", 0.3333, 0.5003, 0.5517], ["Si", 0.4995, 0.833, 0.5519], ["Si", 0.5006, 0.3333, 0.5516], ["Si", 0.6667, 0.6664, 0.5509], ["Si", 0.8329, 1.0, 0.5513], ["Si", 0.6673, 0.1665, 0.5522], ["Si", 0.8335, 0.4996, 0.5516], ["Si", 0.9993, 0.8327, 0.5516], ["Si", 0.0004, 0.3337, 0.5517], ["C", 0.1667, 0.5, 0.5377], ["C", 0.3333, 0.8333, 0.5377], ["C", 0.1667, 1.0, 0.5377], ["C", 0.3333, 0.3333, 0.5377], ["C", 0.5, 0.6667, 0.5377], ["C", 0.5, 0.1667, 0.5377], ["C", 0.6667, 0.5, 0.5377], ["C", 0.8333, 0.8333, 0.5377], ["C", 0.6667, 1.0, 0.5377], ["C", 0.8333, 0.3333, 0.5377], ["C", 0.0, 0.6667, 0.5377], ["C", 0.0, 0.1667, 0.5377], ["Si", 0.1667, 0.5, 0.4957], ["Si", 0.3333, 0.8333, 0.4957], ["Si", 0.1667, 1.0, 0.4957], ["Si", 0.3333, 0.3333, 0.4957], ["Si", 0.5, 0.6667, 0.4957], ["Si", 0.5, 0.1667, 0.4957], ["Si", 0.6667, 0.5, 0.4957], ["Si", 0.8333, 0.8333, 0.4957], ["Si", 0.6667, 1.0, 0.4957], ["Si", 0.8333, 0.3333, 0.4957], ["Si", 0.0, 0.6667, 0.4957], ["Si", 0.0, 0.1667, 0.4957], ["C", 0.1667, 0.6667, 0.4817], ["C", 0.3333, 0.0, 0.4817], ["C", 0.1667, 0.1667, 0.4817], ["C", 0.3333, 0.5, 0.4817], ["C", 0.5, 0.8333, 0.4817], ["C", 0.5, 0.3333, 0.4817], ["C", 0.6667, 0.6667, 0.4817], ["C", 0.8333, 0.0, 0.4817], ["C", 0.6667, 0.1667, 0.4817], ["C", 0.8333, 0.5, 0.4817], ["C", 0.0, 0.8333, 0.4817], ["C", 0.0, 0.3333, 0.4817], ["Si", 0.1667, 0.6667, 0.4399], ["Si", 0.3333, 0.0, 0.4399], ["Si", 0.1667, 0.1667, 0.4399], ["Si", 0.3333, 0.5, 0.4399], ["Si", 0.5, 0.8333, 0.4399], ["Si", 0.5, 0.3333, 0.4399], ["Si", 0.6667, 0.6667, 0.4399], ["Si", 0.8333, 0.0, 0.4399], ["Si", 0.6667, 0.1667, 0.4399], ["Si", 0.8333, 0.5, 0.4399], ["Si", 0.0, 0.8333, 0.4399], ["Si", 0.0, 0.3333, 0.4399], ["C", 1.0, 0.5, 0.4261], ["C", 0.1667, 0.8333, 0.4261], ["C", 0.0, 0.0, 0.4261], ["C", 0.1667, 0.3333, 0.4261], ["C", 0.3333, 0.6667, 0.4261], ["C", 0.3333, 0.1667, 0.4261], ["C", 0.5, 0.5, 0.4261], ["C", 0.6667, 0.8333, 0.4261], ["C", 0.5, 1.0, 0.4261], ["C", 0.6667, 0.3333, 0.4261], ["C", 0.8333, 0.6667, 0.4261], ["C", 0.8333, 0.1667, 0.4261], ["Si", 1.0, 0.5, 0.3841], ["Si", 0.1667, 0.8333, 0.3841], ["Si", 0.0, 0.0, 0.3841], ["Si", 0.1667, 0.3333, 0.3841], ["Si", 0.3333, 0.6667, 0.3841], ["Si", 0.3333, 0.1667, 0.3841], ["Si", 0.5, 0.5, 0.3841], ["Si", 0.6667, 0.8333, 0.3841], ["Si", 0.5, 1.0, 0.3841], ["Si", 0.6667, 0.3333, 0.3841], ["Si", 0.8333, 0.6667, 0.3841], ["Si", 0.8333, 0.1667, 0.3841], ["C", 0.1667, 0.6667, 0.3701], ["C", 0.3333, 0.0, 0.3701], ["C", 0.1667, 0.1667, 0.3701], ["C", 0.3333, 0.5, 0.3701], ["C", 0.5, 0.8333, 0.3701], ["C", 0.5, 0.3333, 0.3701], ["C", 0.6667, 0.6667, 0.3701], ["C", 0.8333, 0.0, 0.3701], ["C", 0.6667, 0.1667, 0.3701], ["C", 0.8333, 0.5, 0.3701], ["C", 0.0, 0.8333, 0.3701], ["C", 0.0, 0.3333, 0.3701], ["H", 0.1667, 0.6667, 0.3464], ["H", 0.3333, 0.0, 0.3464], ["H", 0.1667, 0.1667, 0.3464], ["H", 0.3333, 0.5, 0.3464], ["H", 0.5, 0.8333, 0.3464], ["H", 0.5, 0.3333, 0.3464], ["H", 0.6667, 0.6667, 0.3464], ["H", 0.8333, 0.0, 0.3464], ["H", 0.6667, 0.1667, 0.3464], ["H", 0.8333, 0.5, 0.3464], ["H", 0.0, 0.8333, 0.3464], ["H", 0.0, 0.3333, 0.3464], ["Si", 0.9982, 0.4991, 0.002], ["Si", 0.1673, 0.8333, 0.9994], ["Si", 0.9995, 0.0003, 0.0019], ["Si", 0.1616, 0.331, 0.0], ["Si", 0.3301, 0.6679, 0.9994], ["Si", 0.3313, 0.1667, 0.9986], ["Si", 0.4933, 0.4993, 0.0007], ["Si", 0.663, 0.8314, 0.9996], ["Si", 0.5034, 0.0019, 0.9986], ["Si", 0.6684, 0.3339, 0.9992], ["Si", 0.8307, 0.6636, 0.0008], ["Si", 0.8336, 0.1667, 0.0006], ["C", 0.1657, 0.6678, 0.0142], ["C", 0.3343, 0.0005, 0.0126], ["C", 0.166, 0.1668, 0.0143], ["C", 0.3283, 0.4999, 0.0138], ["C", 0.4983, 0.833, 0.0135], ["C", 0.4994, 0.3333, 0.0129], ["C", 0.6642, 0.6656, 0.0137], ["C", 0.8309, 0.9985, 0.014], ["C", 0.6676, 0.1676, 0.0133], ["C", 0.8317, 0.4995, 0.0148], ["C", 0.9995, 0.8323, 0.0135], ["C", 0.9977, 0.3319, 0.0147], ["Si", 0.167, 0.6673, 0.0558], ["Si", 0.3336, 0.0, 0.055], ["Si", 0.1669, 0.167, 0.0558], ["Si", 0.3322, 0.5001, 0.0556], ["Si", 0.4995, 0.833, 0.0554], ["Si", 0.4999, 0.333, 0.0552], ["Si", 0.6661, 0.6664, 0.0557], ["Si", 0.8325, 0.9997, 0.0559], ["Si", 0.6668, 0.1669, 0.0555], ["Si", 0.8326, 0.4997, 0.0561], ["Si", 0.0002, 0.8329, 0.0557], ["Si", 0.9995, 0.3327, 0.0561], ["C", 0.1667, 0.5, 0.0696], ["C", 0.3333, 0.8333, 0.0696], ["C", 0.1667, 1.0, 0.0696], ["C", 0.3333, 0.3333, 0.0696], ["C", 0.5, 0.6667, 0.0696], ["C", 0.5, 0.1667, 0.0696], ["C", 0.6667, 0.5, 0.0696], ["C", 0.8333, 0.8333, 0.0696], ["C", 0.6667, 1.0, 0.0696], ["C", 0.8333, 0.3333, 0.0696], ["C", 0.0, 0.6667, 0.0696], ["C", 0.0, 0.1667, 0.0696], ["Si", 0.1667, 0.5, 0.1116], ["Si", 0.3333, 0.8333, 0.1116], ["Si", 0.1667, 1.0, 0.1116], ["Si", 0.3333, 0.3333, 0.1116], ["Si", 0.5, 0.6667, 0.1116], ["Si", 0.5, 0.1667, 0.1116], ["Si", 0.6667, 0.5, 0.1116], ["Si", 0.8333, 0.8333, 0.1116], ["Si", 0.6667, 1.0, 0.1116], ["Si", 0.8333, 0.3333, 0.1116], ["Si", 0.0, 0.6667, 0.1116], ["Si", 0.0, 0.1667, 0.1116], ["C", 0.1667, 0.6667, 0.1256], ["C", 0.3333, 0.0, 0.1256], ["C", 0.1667, 0.1667, 0.1256], ["C", 0.3333, 0.5, 0.1256], ["C", 0.5, 0.8333, 0.1256], ["C", 0.5, 0.3333, 0.1256], ["C", 0.6667, 0.6667, 0.1256], ["C", 0.8333, 0.0, 0.1256], ["C", 0.6667, 0.1667, 0.1256], ["C", 0.8333, 0.5, 0.1256], ["C", 0.0, 0.8333, 0.1256], ["C", 0.0, 0.3333, 0.1256], ["Si", 0.1667, 0.6667, 0.1674], ["Si", 0.3333, 0.0, 0.1674], ["Si", 0.1667, 0.1667, 0.1674], ["Si", 0.3333, 0.5, 0.1674], ["Si", 0.5, 0.8333, 0.1674], ["Si", 0.5, 0.3333, 0.1674], ["Si", 0.6667, 0.6667, 0.1674], ["Si", 0.8333, 0.0, 0.1674], ["Si", 0.6667, 0.1667, 0.1674], ["Si", 0.8333, 0.5, 0.1674], ["Si", 0.0, 0.8333, 0.1674], ["Si", 0.0, 0.3333, 0.1674], ["C", 1.0, 0.5, 0.1812], ["C", 0.1667, 0.8333, 0.1812], ["C", 0.0, 0.0, 0.1812], ["C", 0.1667, 0.3333, 0.1812], ["C", 0.3333, 0.6667, 0.1812], ["C", 0.3333, 0.1667, 0.1812], ["C", 0.5, 0.5, 0.1812], ["C", 0.6667, 0.8333, 0.1812], ["C", 0.5, 1.0, 0.1812], ["C", 0.6667, 0.3333, 0.1812], ["C", 0.8333, 0.6667, 0.1812], ["C", 0.8333, 0.1667, 0.1812], ["Si", 1.0, 0.5, 0.2232], ["Si", 0.1667, 0.8333, 0.2232], ["Si", 0.0, 0.0, 0.2232], ["Si", 0.1667, 0.3333, 0.2232], ["Si", 0.3333, 0.6667, 0.2232], ["Si", 0.3333, 0.1667, 0.2232], ["Si", 0.5, 0.5, 0.2232], ["Si", 0.6667, 0.8333, 0.2232], ["Si", 0.5, 1.0, 0.2232], ["Si", 0.6667, 0.3333, 0.2232], ["Si", 0.8333, 0.6667, 0.2232], ["Si", 0.8333, 0.1667, 0.2232], ["C", 0.1667, 0.6667, 0.2372], ["C", 0.3333, 0.0, 0.2372], ["C", 0.1667, 0.1667, 0.2372], ["C", 0.3333, 0.5, 0.2372], ["C", 0.5, 0.8333, 0.2372], ["C", 0.5, 0.3333, 0.2372], ["C", 0.6667, 0.6667, 0.2372], ["C", 0.8333, 0.0, 0.2372], ["C", 0.6667, 0.1667, 0.2372], ["C", 0.8333, 0.5, 0.2372], ["C", 0.0, 0.8333, 0.2372], ["C", 0.0, 0.3333, 0.2372], ["H", 0.1667, 0.6667, 0.2609], ["H", 0.3333, 0.0, 0.2609], ["H", 0.1667, 0.1667, 0.2609], ["H", 0.3333, 0.5, 0.2609], ["H", 0.5, 0.8333, 0.2609], ["H", 0.5, 0.3333, 0.2609], ["H", 0.6667, 0.6667, 0.2609], ["H", 0.8333, 0.0, 0.2609], ["H", 0.6667, 0.1667, 0.2609], ["H", 0.8333, 0.5, 0.2609], ["H", 0.0, 0.8333, 0.2609], ["H", 0.0, 0.3333, 0.2609], ["Mg", 0.9984, 0.5142, 0.7182], ["O", 0.6833, 0.1646, 0.6958], ["Mg", 0.3101, 0.3289, 0.9388], ["O", 0.6386, 0.5571, 0.7489], ["O", 0.9702, 0.757, 0.748], ["Mg", 0.4852, 0.6635, 0.9364], ["O", 0.0359, 0.3011, 0.8061], ["O", 0.5036, 0.3739, 0.9108], ["Mg", 0.3116, 0.7419, 0.7936], ["O", 0.7834, 0.8216, 0.8499], ["Mg", 0.8008, 0.6504, 0.8293], ["Mg", 0.1718, 0.1553, 0.7622], ["O", 0.3476, 0.498, 0.6972], ["Mg", 0.52, 0.0538, 0.8837], ["Mg", 0.8967, 0.9497, 0.8177], ["Mg", 0.8251, 0.3235, 0.9375], ["Mg", 0.3543, 0.8657, 0.9391], ["O", 0.8737, 0.4392, 0.7522], ["O", 0.5025, 0.7393, 0.7973], ["O", 0.2047, 0.4, 0.8551], ["O", 0.8656, 0.168, 0.6444], ["O", 0.722, 0.5351, 0.8709], ["Mg", 0.4551, 0.4324, 0.7284], ["Mg", 0.3258, 0.7416, 0.7293], ["O", 0.4142, 0.8901, 0.761], ["Be", 0.6507, 0.6652, 0.6567], ["O", 0.369, 0.6433, 0.8673], ["Mg", 0.7333, 0.4715, 0.7752], ["O", 0.6637, 0.653, 0.915], ["O", 0.8591, 0.0096, 0.9207], ["Mg", 0.1321, 0.8734, 0.7204], ["O", 0.1593, 0.5962, 0.8248], ["Be", 0.4837, 0.6542, 0.6937], ["O", 0.9987, 0.5015, 0.6447], ["O", 0.6324, 0.6572, 0.6906], ["Mg", 0.1528, 0.4932, 0.9415], ["Mg", 0.9054, 0.5215, 0.8767], ["O", 0.7963, 0.9849, 0.7001], ["O", 0.3013, 0.4886, 0.9161], ["O", 0.6773, 0.3405, 0.6456], ["Be", 0.331, 0.108, 0.8379], ["O", 0.763, 0.0086, 0.8031], ["O", 0.9933, 0.9999, 0.965], ["O", 0.8075, 0.7613, 0.7934], ["O", 0.4627, 0.1829, 0.8585], ["O", 0.3181, 0.9783, 0.9056], ["O", 0.3385, 0.1768, 0.6436], ["O", 0.0503, 0.9896, 0.7885], ["O", 0.4921, 0.8361, 0.9129], ["O", 0.3151, 0.6641, 0.6442], ["Mg", 0.1837, 0.4965, 0.6698], ["Be", 0.0636, 0.2836, 0.8406], ["Mg", 0.0006, 0.6905, 0.6691], ["O", 0.0512, 0.2328, 0.746], ["Mg", 0.669, 0.9972, 0.934], ["Be", 0.6081, 0.5134, 0.8952], ["O", 0.9063, 0.5637, 0.8066], ["O", 0.9859, 0.8647, 0.6917], ["Be", 0.0747, 0.691, 0.8258], ["O", 0.8272, 0.6574, 0.9639], ["Mg", 0.9521, 0.419, 0.8186], ["Mg", 0.1613, 0.0009, 0.9389], ["Mg", 0.3253, 0.8307, 0.6697], ["O", 0.3177, 0.1663, 0.9628], ["O", 0.8057, 0.6425, 0.6436], ["Mg", 0.4026, 0.0601, 0.7681], ["Mg", 0.6353, 0.4837, 0.9456], ["Be", 0.4596, 0.7967, 0.8798], ["O", 0.5684, 0.2599, 0.7656], ["Mg", 0.8916, 0.1616, 0.776], ["Mg", 0.3617, 0.3555, 0.668], ["O", 0.4819, 0.5, 0.9643], ["Be", 0.7422, 0.0764, 0.7153], ["Mg", 0.0062, 0.1002, 0.891], ["Mg", 0.8199, 0.7478, 0.8849], ["Mg", 0.7024, 0.2608, 0.7368], ["O", 0.8422, 0.1627, 0.9631], ["O", 0.6626, 0.8285, 0.963], ["Be", 0.2936, 0.4934, 0.8833], ["O", 0.1699, 0.0081, 0.8457], ["O", 0.978, 0.5011, 0.9134], ["Mg", 0.6273, 0.8603, 0.8324], ["Be", 0.7502, 0.4936, 0.6618], ["O", 0.4421, 0.2807, 0.7], ["Be", 0.9318, 0.0918, 0.9495], ["O", 0.0693, 0.1488, 0.6893], ["O", 0.1497, 0.3262, 0.9638], ["O", 0.8345, 0.5205, 0.6909], ["O", 0.0129, 0.0257, 0.6412], ["O", 0.8169, 0.341, 0.8523], ["Mg", 0.9931, 0.66, 0.9413], ["Be", 0.8213, 0.2212, 0.8728], ["Mg", 0.139, 0.8767, 0.8794], ["O", 0.1661, 0.8314, 0.9621], ["Mg", 0.6402, 0.9377, 0.6706], ["O", 0.1676, 0.3267, 0.6437], ["Mg", 0.1623, 0.0076, 0.6642], ["O", 0.722, 0.1743, 0.902], ["O", 0.9886, 0.8207, 0.9128], ["Be", 0.0486, 0.2517, 0.712], ["O", 0.1891, 0.599, 0.7591], ["O", 0.5048, 0.9943, 0.6454], ["O", 0.6671, 0.8116, 0.6422], ["O", 0.6107, 0.4698, 0.812], ["O", 0.5167, 0.5118, 0.6426], ["O", 0.9977, 0.4977, 0.9661], ["Mg", 0.4517, 0.3158, 0.7903], ["Be", 0.025, 0.17, 0.6559], ["Mg", 0.6367, 0.3574, 0.846], ["O", 0.3317, 0.1143, 0.8035], ["O", 0.7314, 0.0973, 0.7481], ["O", 0.5169, 0.0029, 0.9627], ["Mg", 0.1755, 0.4143, 0.7706], ["O", 0.0178, 0.366, 0.697], ["O", 0.6832, 0.345, 0.9629], ["Be", 0.9431, 0.8328, 0.7746], ["O", 0.3317, 0.3657, 0.7667], ["Be", 0.3448, 0.1273, 0.7119], ["O", 0.1605, 0.8348, 0.6435], ["Mg", 0.7876, 0.6667, 0.7176], ["Mg", 0.6067, 0.929, 0.7734], ["Be", 0.2501, 0.5578, 0.8445], ["Mg", 0.8486, 0.3146, 0.6698], ["Mg", 0.0309, 0.6398, 0.7716], ["O", 0.9391, 0.182, 0.8617], ["Mg", 0.5097, 0.1631, 0.6709], ["O", 0.1846, 0.1578, 0.9103], ["Mg", 0.3652, 0.1854, 0.8956], ["Mg", 0.8252, 0.8214, 0.9411], ["O", 0.4664, 0.7922, 0.6962], ["O", 0.1541, 0.7038, 0.701], ["O", 0.1607, 0.8152, 0.8016], ["Mg", 0.5998, 0.6322, 0.7856], ["Be", 0.1671, 0.967, 0.8089], ["O", 0.3229, 0.6711, 0.9626], ["O", 0.5202, 0.9177, 0.8568], ["O", 0.2596, 0.0645, 0.7405], ["O", 0.317, 0.0026, 0.6905], ["Be", 0.9367, 0.983, 0.6935], ["O", 0.0095, 0.7061, 0.8558]]}, "definitions": "The barrier for holes is the channel's valence edge less the insulator's, and that for electrons is the insulator's conduction edge less the channel's. By our own rule, the glass's valence edge passes over one filled level for every 20 anions, which in oxides usually puts it 0.2 to 0.7 eV under the highest, and with nitrogen can put it further. Its conduction edge passes over up to as many empty levels that are spread over fewer than ten atoms.", "run_times": ["r²SCAN and HSE06 on the channel's crystal (8 atoms): 8 s on 16 vCPUs (Intel Xeon).", "melt, quench and vibrations of the glass with PET-MAD, 6 runs (140 atoms): 1,816 to 5,240 s each on 4 vCPUs (AMD EPYC, Intel Xeon).", "r²SCAN relaxation of the glass in the DFT code, 6 runs (140 atoms): 173 to 536 s each on 16 vCPUs (AMD EPYC, Intel Xeon).", "levels of the glass in the DFT code, once with HSE06 and twice with dielectric-dependent PBE0, 6 runs (140 atoms): 288 to 560 s each on 16 vCPUs (AMD EPYC, Intel Xeon).", "melt and quench of the insulator on the channel with PET-MAD, 10 runs (308 atoms): 666 to 1,912 s each on 16 vCPUs (AMD EPYC, Intel Xeon).", "r²SCAN relaxation of the stack in the DFT code, 10 runs (404 atoms): 232 to 418 s each on 16 vCPUs (Intel Xeon)."]}